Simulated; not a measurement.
{"material": "RhGa on F-terminated diamond(110)", "family": "contacts to diamond", "design": {"semiconductor": "diamond", "face": "(110)", "contact": "RhGa", "termination": "F"}, "name": "RhGa on F-terminated diamond(110)", "semiconductor": "diamond", "semiconductor_face": "(110)", "contact": "RhGa", "contact_structure": "relaxed from COD 1540930", "contact_space_group": "Pm-3m", "spin": "none, so any magnetic order is left out", "terminating_element": "F", "segregated_element": null, "method": "Periodic cells of alternating semiconductor and contact, each with two interfaces and its own orientation of the contact, which takes the strain. The learned potential PET-MAD chose each cell's endings and arrangement. Our DFT code then relaxed all but the semiconductor's middle in r²SCAN (PAW, 480 eV). A barrier joins r²SCAN's Fermi level to the bulk's HSE06 band edges through the electrostatic potential in that middle, with spin–orbit coupling in the valence edge. It and the interface energy are means of the cell's two interfaces. The interface energy is against the bulk semiconductor and the strained contact, whose strain energy is the learned potential's, at the chemical potentials given, which are in the middle of any range that is left free, and against the pure element for any added atoms. That with no reservoir has each cell at the potentials that favour it least, of those that the two crystals allow. A relaxation has settled once its forces are under 0.12 eV/Å and the next step promises under 0.03 eV, or once they are under 0.35 eV/Å and two steps have gained under 0.03 eV.", "check_against_measurements": {"summary": "This method failed its comparison with measurements on such contacts. Against published hole barriers of 38 contacts on bare or terminated diamond, it was 0.62 eV off (root mean square), and 0.31 eV too high on average. The difference between two contacts or terminations was 0.66 eV off, which ties with the 0.67 eV of predicting none. Compounds and interface energies are unchecked. That comparison came before terminated faces were made to keep their order, and a rerun of most of those cases was no better. The calculated gap is 5.30 eV, against a measured 5.47 (as quoted by Baumann and Nemanich, Journal of Applied Physics 83, 2072, 1998). So these values are this method's, and aren't known to be a real contact's.", "properties": {}}, "notes": ["the interface energy includes the added atoms' binding, against their own gas or crystal, so it can be negative", "every interface is clean and at 0 K; the search lets the outer 3 to 4 Å of each crystal mix, which for a reactive metal can take up most or all of the contact, as that may be only 11 Å thick", "the search is short and can miss the lowest arrangement, and the barriers have no image lowering or band bending", "the k-mesh is shifted to leave out the zone's centre, so states at a band's very edge aren't sampled; a negative barrier means that the Fermi level lies in the band, and its size is rough", "VASP supplied the band edges' small steps from the k-mesh to the true extrema, and the spin–orbit shift", "each face has one terminating atom for each of its outer atoms, and the search favoured arrangements that keep that layer on it under the contact"], "caution": "Some of these results are doubtful; see the notes after them.", "electron_barrier_eV": 0.88, "hole_barrier_eV": 4.42, "hse06_band_gap_eV": 5.3, "interface_energy_J_per_m2": -3.27, "interface_energy_with_no_reservoir_J_per_m2": -3.09, "values_are": "means over the cells", "cells_without_a_result": 0, "barrier_standard_error_eV": 0.31, "barrier_standard_error_is": "from these cells' scatter", "chemical_potentials_against_the_elements_eV": {"C": 0.0, "Rh": -0.73, "Ga": -0.73}, "cells": [{"contact_face": "(110)", "contact_strains_percent": [-3.2, -3.2], "area_angstrom2": 35.9, "formula": "C120F16Ga21Rh21", "electron_barrier_eV": 1.37, "hole_barrier_eV": 3.93, "interface_energy_J_per_m2": -3.67, "k_mesh": [6, 4, 1], "largest_force_eV_per_angstrom": 0.192, "relaxation_settled": true, "thickest_mixed_layer_angstrom": 0.0, "contact_atoms": 42, "contact_atoms_over_3.6_angstrom_from_the_semiconductors": 42, "structure_from_the_learned_potential": {"lattice_angstrom": [[5.035, 0.0, 0.0], [0.0, 7.121, 0.0], [1.595, 1.245, 39.108]], "species": ["Ga", "Ga", "Ga", "Rh", "Rh", "Rh", "Rh", "Rh", "Rh", "Ga", "Ga", "Ga", "F", "F", "F", "F", "F", "F", "F", "F", "C", "C", "C", "C", "C", "C", "C", "C", "C", "C", "C", "C", "C", "C", "C", "C", "C", "C", "C", "C", "C", "C", "C", "C", "C", "C", "C", "C", "C", "C", "C", "C", "C", "C", "C", "C", "C", "C", "C", "C", "C", "C", "C", "C", "C", "C", "C", "C", "C", "C", "C", "C", "C", "C", "C", "C", "C", "C", "C", "C", "C", "C", "C", "C", "C", "C", "C", "C", "C", "C", "C", "C", "C", "C", "C", "C", "C", "C", "C", "C", "C", "C", "C", "C", "C", "C", "C", "C", "C", "C", "C", "C", "C", "C", "C", "C", "C", "C", "C", "C", "C", "C", "C", "C", "C", "C", "C", "C", "C", "C", "C", "C", "C", "C", "C", "C", "C", "C", "C", "C", "F", "F", "F", "F", "F", "F", "F", "F", "Ga", "Ga", "Ga", "Rh", "Rh", "Rh", "Rh", "Rh", "Rh", "Ga", "Ga", "Ga", "Rh", "Ga", "Rh", "Ga", "Rh", "Ga", "Rh", "Ga", "Rh", "Ga", "Rh", "Ga", "Rh", "Ga", "Rh", "Ga", "Rh", "Ga"], "cartesian_positions_angstrom": [[0.647, 5.765, -15.809], [4.005, 1.019, -15.804], [2.325, 3.39, -15.803], [3.165, 5.765, -15.916], [1.488, 1.018, -15.917], [4.842, 3.391, -15.917], [4.848, 6.956, -13.787], [1.481, 4.576, -13.786], [3.165, 2.205, -13.78], [2.327, 6.948, -13.438], [3.999, 4.585, -13.439], [0.645, 2.206, -13.406], [-0.012, 6.721, -10.655], [1.262, 4.863, -10.651], [3.783, 4.853, -10.637], [2.517, 6.716, -10.641], [1.266, 1.301, -10.645], [3.784, 1.306, -10.646], [2.513, 3.157, -10.649], [0.005, 3.157, -10.647], [3.78, 1.814, -9.38], [-0.002, 6.21, -9.394], [1.261, 5.368, -9.39], [2.518, 2.649, -9.386], [1.26, 1.812, -9.385], [0.005, 2.649, -9.386], [3.774, 5.367, -9.385], [2.52, 6.21, -9.389], [-0.001, 0.012, -8.187], [3.779, 0.881, -8.18], [1.258, 0.88, -8.186], [1.257, 4.445, -8.185], [0.006, 3.572, -8.185], [2.513, 3.574, -8.182], [2.52, 0.014, -8.185], [3.783, 4.434, -8.184], [5.038, 6.23, -6.922], [1.257, 1.78, -6.919], [3.774, 5.343, -6.922], [2.515, 2.668, -6.92], [1.264, 5.341, -6.92], [2.52, 6.232, -6.923], [5.04, 2.675, -6.925], [3.778, 1.786, -6.92], [5.035, 3.561, -5.66], [5.037, 7.129, -5.662], [2.517, 3.567, -5.668], [3.78, 4.448, -5.668], [1.257, 4.448, -5.665], [3.774, 0.887, -5.663], [1.263, 0.888, -5.665], [2.515, 7.126, -5.668], [3.769, 5.345, -4.409], [3.779, 1.78, -4.402], [2.52, 2.672, -4.408], [5.036, 2.67, -4.402], [1.258, 1.78, -4.407], [1.264, 5.343, -4.408], [5.036, 6.225, -4.408], [2.516, 6.236, -4.41], [0.0, 0.0, -3.147], [3.777, 4.451, -3.147], [0.0, 3.561, -3.147], [3.777, 0.89, -3.147], [2.518, 0.0, -3.147], [1.259, 4.451, -3.147], [2.518, 3.561, -3.147], [1.259, 0.89, -3.147], [1.259, 1.78, -1.888], [0.0, 6.231, -1.888], [1.259, 5.341, -1.888], [0.0, 2.67, -1.888], [3.777, 1.78, -1.888], [2.518, 6.231, -1.888], [3.777, 5.341, -1.888], [2.518, 2.67, -1.888], [2.518, 3.561, -0.629], [1.259, 0.89, -0.629], [2.518, 0.0, -0.629], [1.259, 4.451, -0.629], [0.0, 3.561, -0.629], [3.777, 0.89, -0.629], [0.0, 0.0, -0.629], [3.777, 4.451, -0.629], [3.777, 5.341, 0.629], [2.518, 2.67, 0.629], [3.777, 1.78, 0.629], [2.518, 6.231, 0.629], [1.259, 5.341, 0.629], [0.0, 2.67, 0.629], [1.259, 1.78, 0.629], [0.0, 6.231, 0.629], [0.0, 0.0, 1.888], [3.777, 4.451, 1.888], [0.0, 3.561, 1.888], [3.777, 0.89, 1.888], [2.518, 0.0, 1.888], [1.259, 4.451, 1.888], [2.518, 3.561, 1.888], [1.259, 0.89, 1.888], [1.259, 1.78, 3.147], [0.0, 6.231, 3.147], [1.259, 5.341, 3.147], [0.0, 2.67, 3.147], [3.777, 1.78, 3.147], [2.518, 6.231, 3.147], [3.777, 5.341, 3.147], [2.518, 2.67, 3.147], [1.251, 0.887, 4.404], [3.776, 0.887, 4.405], [5.031, 0.001, 4.401], [3.776, 4.45, 4.405], [1.264, 4.445, 4.404], [5.038, 3.564, 4.404], [2.514, 0.004, 4.409], [2.521, 3.564, 4.404], [5.036, 6.232, 5.661], [1.259, 1.789, 5.657], [5.035, 2.673, 5.665], [3.776, 5.346, 5.66], [2.517, 2.67, 5.657], [3.775, 1.79, 5.659], [2.516, 6.228, 5.664], [1.259, 5.342, 5.659], [2.518, 3.58, 6.918], [5.034, 0.023, 6.92], [1.257, 0.886, 6.926], [3.775, 0.884, 6.923], [1.256, 4.44, 6.924], [2.518, 0.017, 6.927], [5.033, 3.578, 6.929], [3.779, 4.444, 6.924], [5.037, 6.212, 8.118], [3.779, 1.817, 8.122], [2.52, 2.643, 8.12], [1.258, 1.816, 8.131], [5.033, 2.654, 8.131], [3.779, 5.377, 8.121], [1.256, 5.375, 8.122], [2.515, 6.208, 8.129], [5.033, 3.153, 9.395], [5.038, 6.722, 9.378], [1.259, 1.311, 9.394], [3.771, 1.292, 9.373], [2.504, 6.715, 9.39], [2.529, 3.164, 9.375], [3.793, 4.865, 9.382], [1.254, 4.861, 9.38], [0.572, 5.828, 12.121], [3.926, 1.085, 12.155], [2.254, 3.448, 12.159], [3.09, 5.828, 12.491], [1.407, 1.078, 12.498], [4.775, 3.459, 12.498], [4.767, 7.013, 14.634], [1.413, 4.64, 14.633], [3.09, 2.266, 14.632], [2.25, 7.012, 14.516], [3.929, 4.642, 14.516], [0.572, 2.266, 14.521], [4.766, 3.452, 16.761], [2.249, 3.453, 16.725], [1.41, 1.079, 16.761], [3.928, 1.078, 16.725], [3.088, 5.826, 16.761], [0.57, 5.826, 16.726], [3.086, 2.264, 18.912], [0.568, 2.265, 18.912], [4.764, 7.012, 18.912], [2.246, 7.012, 18.912], [1.407, 4.638, 18.912], [3.925, 4.639, 18.912], [1.404, 1.077, 21.062], [3.923, 1.078, 21.099], [3.084, 5.825, 21.062], [0.566, 5.825, 21.1], [4.762, 3.451, 21.062], [2.244, 3.451, 21.099]]}, "structure_relaxed_in_r2scan": {"lattice_angstrom": [[5.035, 0.0, 0.0], [0.0, 7.121, 0.0], [1.613, 1.246, 40.46]], "species": ["Ga", "Ga", "Ga", "Rh", "Rh", "Rh", "Rh", "Rh", "Rh", "Ga", "Ga", "Ga", "F", "F", "F", "F", "F", "F", "F", "F", "C", "C", "C", "C", "C", "C", "C", "C", "C", "C", "C", "C", "C", "C", "C", "C", "C", "C", "C", "C", "C", "C", "C", "C", "C", "C", "C", "C", "C", "C", "C", "C", "C", "C", "C", "C", "C", "C", "C", "C", "C", "C", "C", "C", "C", "C", "C", "C", "C", "C", "C", "C", "C", "C", "C", "C", "C", "C", "C", "C", "C", "C", "C", "C", "C", "C", "C", "C", "C", "C", "C", "C", "C", "C", "C", "C", "C", "C", "C", "C", "C", "C", "C", "C", "C", "C", "C", "C", "C", "C", "C", "C", "C", "C", "C", "C", "C", "C", "C", "C", "C", "C", "C", "C", "C", "C", "C", "C", "C", "C", "C", "C", "C", "C", "C", "C", "C", "C", "C", "C", "F", "F", "F", "F", "F", "F", "F", "F", "Ga", "Ga", "Ga", "Rh", "Rh", "Rh", "Rh", "Rh", "Rh", "Ga", "Ga", "Ga", "Rh", "Ga", "Rh", "Ga", "Rh", "Ga", "Rh", "Ga", "Rh", "Ga", "Rh", "Ga", "Rh", "Ga", "Rh", "Ga", "Rh", "Ga"], "cartesian_positions_angstrom": [[0.635, 5.766, -16.497], [3.992, 1.018, -16.499], [2.313, 3.392, -16.499], [3.153, 5.766, -16.675], [1.474, 1.018, -16.675], [4.831, 3.392, -16.675], [4.831, 6.953, -14.474], [1.475, 4.578, -14.473], [3.153, 2.204, -14.475], [2.314, 6.952, -14.056], [3.994, 4.578, -14.057], [0.636, 2.204, -14.055], [0.0, 6.711, -10.62], [1.265, 4.859, -10.618], [3.779, 4.864, -10.619], [2.517, 6.711, -10.62], [1.253, 1.293, -10.619], [3.772, 1.302, -10.621], [2.518, 3.143, -10.623], [0.003, 3.147, -10.621], [3.776, 1.808, -9.379], [0.002, 6.206, -9.379], [1.26, 5.368, -9.378], [2.516, 2.642, -9.38], [1.258, 1.806, -9.379], [0.0, 2.642, -9.378], [3.779, 5.371, -9.378], [2.518, 6.203, -9.379], [-0.001, 0.015, -8.18], [3.775, 0.878, -8.181], [1.259, 0.877, -8.18], [1.262, 4.437, -8.18], [0.001, 3.575, -8.181], [2.52, 3.572, -8.182], [2.517, 0.012, -8.181], [3.777, 4.44, -8.181], [5.036, 6.231, -6.924], [1.259, 1.781, -6.924], [3.777, 5.342, -6.923], [2.518, 2.67, -6.923], [1.259, 5.342, -6.924], [2.518, 6.23, -6.923], [5.036, 2.67, -6.924], [3.777, 1.781, -6.924], [5.035, 3.561, -5.666], [5.036, 7.121, -5.666], [2.518, 3.56, -5.664], [3.776, 4.452, -5.665], [1.259, 4.451, -5.666], [3.777, 0.891, -5.665], [1.259, 0.891, -5.665], [2.518, 7.121, -5.664], [3.778, 5.342, -4.406], [3.777, 1.781, -4.406], [2.517, 2.67, -4.406], [5.035, 2.671, -4.406], [1.258, 1.78, -4.406], [1.258, 5.341, -4.407], [5.036, 6.232, -4.406], [2.518, 6.23, -4.406], [0.0, 0.0, -3.147], [3.777, 4.451, -3.147], [0.0, 3.561, -3.147], [3.777, 0.89, -3.147], [2.518, 0.0, -3.147], [1.259, 4.451, -3.147], [2.518, 3.561, -3.147], [1.259, 0.89, -3.147], [1.259, 1.78, -1.888], [0.0, 6.231, -1.888], [1.259, 5.341, -1.888], [0.0, 2.67, -1.888], [3.777, 1.78, -1.888], [2.518, 6.231, -1.888], [3.777, 5.341, -1.888], [2.518, 2.67, -1.888], [2.518, 3.561, -0.629], [1.259, 0.89, -0.629], [2.518, 0.0, -0.629], [1.259, 4.451, -0.629], [0.0, 3.561, -0.629], [3.777, 0.89, -0.629], [0.0, 0.0, -0.629], [3.777, 4.451, -0.629], [3.777, 5.341, 0.629], [2.518, 2.67, 0.629], [3.777, 1.78, 0.629], [2.518, 6.231, 0.629], [1.259, 5.341, 0.629], [0.0, 2.67, 0.629], [1.259, 1.78, 0.629], [0.0, 6.231, 0.629], [0.0, 0.0, 1.888], [3.777, 4.451, 1.888], [0.0, 3.561, 1.888], [3.777, 0.89, 1.888], [2.518, 0.0, 1.888], [1.259, 4.451, 1.888], [2.518, 3.561, 1.888], [1.259, 0.89, 1.888], [1.259, 1.78, 3.147], [0.0, 6.231, 3.147], [1.259, 5.341, 3.147], [0.0, 2.67, 3.147], [3.777, 1.78, 3.147], [2.518, 6.231, 3.147], [3.777, 5.341, 3.147], [2.518, 2.67, 3.147], [1.26, 0.89, 4.406], [3.777, 0.892, 4.407], [5.035, 0.001, 4.405], [3.777, 4.452, 4.407], [1.259, 4.451, 4.407], [5.035, 3.561, 4.406], [2.519, 0.0, 4.406], [2.518, 3.562, 4.405], [5.036, 6.232, 5.663], [1.26, 1.78, 5.664], [5.037, 2.67, 5.664], [3.776, 5.343, 5.665], [2.517, 2.671, 5.663], [3.776, 1.782, 5.665], [2.518, 6.232, 5.665], [1.259, 5.342, 5.664], [2.519, 3.573, 6.922], [5.036, 0.012, 6.922], [1.258, 0.877, 6.922], [3.779, 0.877, 6.922], [1.259, 4.436, 6.919], [2.518, 0.015, 6.922], [5.035, 3.574, 6.92], [3.776, 4.439, 6.922], [5.035, 6.203, 8.119], [3.778, 1.809, 8.118], [2.519, 2.642, 8.12], [1.261, 1.806, 8.121], [5.039, 2.641, 8.116], [3.775, 5.369, 8.12], [1.257, 5.367, 8.116], [2.515, 6.203, 8.119], [5.043, 3.147, 9.358], [5.036, 6.716, 9.36], [1.264, 1.295, 9.362], [3.776, 1.298, 9.359], [2.515, 6.711, 9.36], [2.522, 3.157, 9.361], [3.774, 4.861, 9.362], [1.25, 4.856, 9.357], [0.568, 5.824, 12.688], [3.925, 1.077, 12.693], [2.247, 3.45, 12.692], [3.086, 5.823, 13.088], [1.408, 1.075, 13.087], [4.764, 3.451, 13.087], [4.764, 7.012, 15.262], [1.407, 4.638, 15.262], [3.086, 2.264, 15.261], [2.247, 7.011, 15.109], [3.925, 4.637, 15.109], [0.568, 2.264, 15.108], [4.765, 3.451, 17.373], [2.247, 3.451, 17.333], [1.408, 1.077, 17.373], [3.926, 1.077, 17.333], [3.086, 5.825, 17.373], [0.569, 5.824, 17.333], [3.087, 2.264, 19.524], [0.569, 2.264, 19.526], [4.765, 7.012, 19.524], [2.248, 7.011, 19.527], [1.408, 4.638, 19.524], [3.926, 4.638, 19.527], [1.409, 1.077, 21.675], [3.926, 1.077, 21.72], [3.087, 5.824, 21.675], [0.57, 5.825, 21.72], [4.766, 3.451, 21.674], [2.248, 3.451, 21.72]]}}, {"contact_face": "(100)", "contact_strains_percent": [2.7, -3.2], "area_angstrom2": 53.8, "formula": "C156F24Ga27Rh24", "electron_barrier_eV": 0.4, "hole_barrier_eV": 4.9, "interface_energy_J_per_m2": -3.08, "rough_electron_barriers_at_the_semiconductors_upper_and_lower_faces_from_the_field_in_its_middle_eV": [0.34, 0.45], "k_mesh": [4, 4, 1], "largest_force_eV_per_angstrom": 0.547, "relaxation_settled": false, "thickest_mixed_layer_angstrom": 0.0, "contact_atoms": 51, "contact_atoms_over_3.6_angstrom_from_the_semiconductors": 51, "structure_from_the_learned_potential": {"lattice_angstrom": [[5.035, 3.561, 0.0], [-5.035, 7.121, 0.0], [0.583, 0.297, 33.97]], "species": ["Ga", "Ga", "Ga", "Ga", "Ga", "Ga", "Rh", "Rh", "Rh", "Rh", "Rh", "Rh", "Ga", "Ga", "Ga", "Ga", "Ga", "F", "F", "F", "F", "F", "F", "F", "F", "F", "F", "F", "F", "C", "C", "C", "C", "C", "C", "C", "C", "C", "C", "C", "C", "C", "C", "C", "C", "C", "C", "C", "C", "C", "C", "C", "C", "C", "C", "C", "C", "C", "C", "C", "C", "C", "C", "C", "C", "C", "C", "C", "C", "C", "C", "C", "C", "C", "C", "C", "C", "C", "C", "C", "C", "C", "C", "C", "C", "C", "C", "C", "C", "C", "C", "C", "C", "C", "C", "C", "C", "C", "C", "C", "C", "C", "C", "C", "C", "C", "C", "C", "C", "C", "C", "C", "C", "C", "C", "C", "C", "C", "C", "C", "C", "C", "C", "C", "C", "C", "C", "C", "C", "C", "C", "C", "C", "C", "C", "C", "C", "C", "C", "C", "C", "C", "C", "C", "C", "C", "C", "C", "C", "C", "C", "C", "C", "C", "C", "C", "C", "C", "C", "C", "C", "C", "C", "C", "C", "C", "C", "C", "C", "C", "C", "C", "C", "C", "C", "C", "C", "C", "C", "C", "C", "C", "C", "C", "C", "F", "F", "F", "F", "F", "F", "F", "F", "F", "F", "F", "F", "Ga", "Ga", "Ga", "Ga", "Rh", "Rh", "Rh", "Rh", "Rh", "Rh", "Ga", "Ga", "Ga", "Ga", "Ga", "Ga", "Rh", "Rh", "Rh", "Rh", "Rh", "Rh", "Ga", "Ga", "Ga", "Ga", "Ga", "Ga", "Rh", "Rh", "Rh", "Rh", "Rh", "Rh"], "cartesian_positions_angstrom": [[-1.808, 9.448, -14.713], [-2.642, 5.284, -14.658], [-0.974, 2.925, -14.661], [-0.122, 7.064, -14.655], [1.545, 4.707, -14.66], [-4.326, 7.666, -14.598], [-2.208, 7.372, -13.181], [3.63, 4.401, -13.183], [0.282, 9.13, -13.175], [1.136, 2.639, -13.185], [-0.551, 4.997, -13.0], [1.967, 6.774, -12.994], [-1.809, 9.449, -11.826], [-2.736, 5.42, -11.754], [-0.884, 2.798, -11.753], [-0.168, 7.131, -11.698], [1.584, 4.635, -11.71], [2.503, 3.089, -9.389], [-0.004, 10.214, -9.388], [-1.255, 8.49, -9.381], [1.261, 4.953, -9.382], [-0.007, 6.637, -9.401], [2.508, 6.655, -9.398], [-1.249, 4.928, -9.391], [1.234, 8.505, -9.379], [0.016, 3.093, -9.404], [1.258, 1.368, -9.383], [-2.507, 6.641, -9.386], [3.778, 4.934, -9.376], [2.516, 3.59, -8.113], [-0.007, 0.025, -8.126], [-1.268, 7.984, -8.116], [1.255, 4.415, -8.106], [-2.522, 3.592, -8.124], [3.776, 4.421, -8.109], [-2.527, 7.151, -8.113], [-1.262, 4.421, -8.124], [-0.007, 3.587, -8.118], [1.251, 7.985, -8.115], [-3.788, 7.983, -8.123], [-0.008, 7.158, -8.113], [1.256, 5.356, -6.922], [-0.001, 6.214, -6.924], [-1.263, 1.792, -6.912], [-0.001, 2.656, -6.918], [2.516, 2.653, -6.922], [2.513, 6.215, -6.924], [-0.006, 9.782, -6.923], [1.258, 1.792, -6.928], [-1.263, 8.918, -6.923], [-3.783, 5.354, -6.919], [-2.521, 6.217, -6.92], [-1.263, 5.357, -6.923], [0.003, 3.565, -5.657], [1.255, 8.008, -5.66], [-5.043, 7.129, -5.662], [3.769, 4.445, -5.654], [2.513, 3.56, -5.656], [1.257, 4.45, -5.663], [-0.002, 7.122, -5.66], [-1.261, 8.012, -5.662], [-2.523, 7.124, -5.665], [-3.78, 8.013, -5.664], [-1.259, 4.444, -5.659], [-2.519, 3.564, -5.664], [2.52, 2.667, -4.398], [-2.521, 6.231, -4.409], [1.257, 1.782, -4.402], [-1.264, 8.903, -4.402], [-0.003, 9.79, -4.405], [-1.259, 5.347, -4.405], [-3.778, 5.344, -4.403], [0.001, 2.666, -4.403], [-0.002, 6.229, -4.402], [1.255, 5.346, -4.406], [-1.261, 1.783, -4.408], [2.518, 6.233, -4.407], [-2.518, 7.121, -3.147], [1.259, 8.011, -3.147], [2.518, 3.561, -3.147], [-3.777, 8.011, -3.147], [0.0, 3.561, -3.147], [3.777, 4.451, -3.147], [0.0, 7.121, -3.147], [-1.259, 4.451, -3.147], [0.0, 0.0, -3.147], [-1.259, 8.011, -3.147], [-2.518, 3.561, -3.147], [1.259, 4.451, -3.147], [-1.259, 8.902, -1.888], [-2.518, 6.231, -1.888], [3.777, 5.341, -1.888], [2.518, 2.67, -1.888], [1.259, 5.341, -1.888], [0.0, 2.67, -1.888], [-3.777, 5.341, -1.888], [0.0, 6.231, -1.888], [1.259, 1.78, -1.888], [0.0, 9.792, -1.888], [-1.259, 5.341, -1.888], [2.518, 6.231, -1.888], [0.0, 0.0, -0.629], [-1.259, 8.011, -0.629], [0.0, 3.561, -0.629], [3.777, 4.451, -0.629], [-2.518, 3.561, -0.629], [1.259, 4.451, -0.629], [-2.518, 7.121, -0.629], [1.259, 8.011, -0.629], [2.518, 3.561, -0.629], [1.259, 0.89, -0.629], [0.0, 7.121, -0.629], [-1.259, 4.451, -0.629], [1.259, 1.78, 0.629], [0.0, 9.792, 0.629], [1.259, 5.341, 0.629], [0.0, 2.67, 0.629], [-1.259, 5.341, 0.629], [2.518, 6.231, 0.629], [-1.259, 8.902, 0.629], [-2.518, 6.231, 0.629], [-1.259, 1.78, 0.629], [2.518, 2.67, 0.629], [-3.777, 5.341, 0.629], [0.0, 6.231, 0.629], [2.518, 3.561, 1.888], [1.259, 0.89, 1.888], [-2.518, 3.561, 1.888], [1.259, 4.451, 1.888], [0.0, 7.121, 1.888], [-1.259, 4.451, 1.888], [0.0, 0.0, 1.888], [-1.259, 8.011, 1.888], [0.0, 3.561, 1.888], [3.777, 4.451, 1.888], [-2.518, 7.121, 1.888], [1.259, 8.011, 1.888], [-1.259, 1.78, 3.147], [2.518, 2.67, 3.147], [-1.259, 5.341, 3.147], [2.518, 6.231, 3.147], [-3.777, 5.341, 3.147], [0.0, 6.231, 3.147], [1.259, 1.78, 3.147], [0.0, 9.792, 3.147], [1.259, 5.341, 3.147], [0.0, 2.67, 3.147], [-1.259, 8.902, 3.147], [-2.518, 6.231, 3.147], [1.259, 8.01, 4.405], [-2.526, 7.127, 4.401], [-1.264, 4.452, 4.398], [2.518, 7.125, 4.406], [0.002, 7.127, 4.404], [1.257, 4.45, 4.407], [2.513, 3.565, 4.402], [-1.258, 8.014, 4.405], [5.033, 3.559, 4.408], [1.253, 0.892, 4.4], [-0.01, 3.567, 4.406], [3.776, 4.449, 4.403], [-1.258, 5.357, 5.662], [1.251, 8.916, 5.668], [-0.007, 9.775, 5.668], [-0.0, 6.218, 5.664], [-2.52, 6.213, 5.668], [1.256, 5.358, 5.665], [2.514, 6.219, 5.665], [-1.261, 8.917, 5.664], [1.251, 1.792, 5.663], [-1.259, 1.796, 5.664], [-0.003, 2.656, 5.668], [2.511, 2.652, 5.664], [-3.78, 7.974, 6.853], [-0.009, 3.599, 6.856], [1.252, 4.419, 6.853], [-0.014, 7.162, 6.857], [3.769, 4.418, 6.856], [-1.268, 4.422, 6.855], [-2.521, 7.149, 6.865], [1.25, 7.98, 6.865], [-1.269, 7.991, 6.857], [5.028, 3.588, 6.866], [-2.526, 3.593, 6.862], [2.51, 3.586, 6.867], [1.26, 1.392, 8.121], [-1.271, 8.519, 8.109], [1.244, 4.957, 8.124], [-0.006, 3.085, 8.142], [-1.255, 4.936, 8.112], [3.761, 4.933, 8.114], [-2.513, 6.647, 8.125], [-0.013, 6.654, 8.14], [-0.006, 10.214, 8.135], [1.251, 8.507, 8.125], [2.516, 6.653, 8.134], [2.51, 3.102, 8.142], [-0.456, 3.319, 10.403], [-3.654, 7.811, 10.417], [2.188, 4.888, 10.413], [0.354, 7.495, 10.422], [-0.763, 1.169, 11.748], [1.665, 2.879, 11.761], [2.508, 7.04, 11.761], [0.074, 5.318, 11.768], [-1.648, 7.66, 11.873], [0.87, 9.438, 11.876], [-1.235, 9.753, 13.181], [-2.06, 5.574, 13.191], [2.138, 4.982, 13.269], [-0.397, 3.221, 13.272], [-3.74, 7.948, 13.324], [0.445, 7.375, 13.326], [1.715, 2.918, 14.796], [-1.646, 7.662, 14.846], [0.029, 5.286, 14.808], [4.223, 4.692, 14.793], [0.872, 9.441, 14.846], [2.552, 7.07, 14.81], [2.128, 4.996, 16.296], [-1.227, 9.742, 16.282], [0.454, 7.363, 16.31], [-0.387, 3.214, 16.29], [-3.746, 7.964, 16.307], [-2.062, 5.583, 16.289], [1.706, 2.915, 17.785], [-1.651, 7.66, 17.803], [0.033, 5.289, 17.83], [4.232, 4.702, 17.782], [0.878, 9.448, 17.804], [2.553, 7.071, 17.829]]}, "structure_relaxed_in_r2scan": {"lattice_angstrom": [[5.035, 3.561, 0.0], [-5.035, 7.121, 0.0], [0.514, 0.264, 35.905]], "species": ["Ga", "Ga", "Ga", "Ga", "Ga", "Ga", "Rh", "Rh", "Rh", "Rh", "Rh", "Rh", "Ga", "Ga", "Ga", "Ga", "Ga", "F", "F", "F", "F", "F", "F", "F", "F", "F", "F", "F", "F", "C", "C", "C", "C", "C", "C", "C", "C", "C", "C", "C", "C", "C", "C", "C", "C", "C", "C", "C", "C", "C", "C", "C", "C", "C", "C", "C", "C", "C", "C", "C", "C", "C", "C", "C", "C", "C", "C", "C", "C", "C", "C", "C", "C", "C", "C", "C", "C", "C", "C", "C", "C", "C", "C", "C", "C", "C", "C", "C", "C", "C", "C", "C", "C", "C", "C", "C", "C", "C", "C", "C", "C", "C", "C", "C", "C", "C", "C", "C", "C", "C", "C", "C", "C", "C", "C", "C", "C", "C", "C", "C", "C", "C", "C", "C", "C", "C", "C", "C", "C", "C", "C", "C", "C", "C", "C", "C", "C", "C", "C", "C", "C", "C", "C", "C", "C", "C", "C", "C", "C", "C", "C", "C", "C", "C", "C", "C", "C", "C", "C", "C", "C", "C", "C", "C", "C", "C", "C", "C", "C", "C", "C", "C", "C", "C", "C", "C", "C", "C", "C", "C", "C", "C", "C", "C", "C", "F", "F", "F", "F", "F", "F", "F", "F", "F", "F", "F", "F", "Ga", "Ga", "Ga", "Ga", "Rh", "Rh", "Rh", "Rh", "Rh", "Rh", "Ga", "Ga", "Ga", "Ga", "Ga", "Ga", "Rh", "Rh", "Rh", "Rh", "Rh", "Rh", "Ga", "Ga", "Ga", "Ga", "Ga", "Ga", "Rh", "Rh", "Rh", "Rh", "Rh", "Rh"], "cartesian_positions_angstrom": [[-1.778, 9.482, -15.721], [-2.637, 5.358, -15.784], [-0.916, 2.922, -15.788], [-0.106, 7.118, -15.712], [1.586, 4.726, -15.714], [-4.295, 7.704, -15.529], [-2.139, 7.398, -14.162], [3.618, 4.444, -14.164], [0.308, 9.131, -14.169], [1.174, 2.715, -14.165], [-0.561, 5.0, -14.338], [2.041, 6.842, -14.336], [-1.774, 9.477, -12.841], [-2.637, 5.355, -12.866], [-0.925, 2.937, -12.886], [-0.018, 6.996, -12.656], [1.492, 4.856, -12.66], [2.518, 3.077, -9.354], [-0.0, 10.199, -9.364], [-1.268, 8.487, -9.363], [1.274, 4.927, -9.358], [0.001, 6.629, -9.352], [2.528, 6.645, -9.354], [-1.263, 4.924, -9.363], [1.257, 8.484, -9.358], [-0.0, 3.068, -9.346], [1.246, 1.35, -9.378], [-2.518, 6.637, -9.358], [3.774, 4.922, -9.366], [2.521, 3.59, -8.111], [-0.004, 0.027, -8.121], [-1.263, 7.982, -8.115], [1.259, 4.422, -8.108], [-2.517, 3.589, -8.111], [3.776, 4.427, -8.12], [-2.519, 7.143, -8.115], [-1.257, 4.422, -8.116], [-0.0, 3.589, -8.111], [1.257, 7.978, -8.113], [-3.778, 7.978, -8.128], [-0.004, 7.148, -8.108], [1.257, 5.356, -6.918], [-0.003, 6.221, -6.919], [-1.26, 1.794, -6.924], [0.002, 2.657, -6.92], [2.52, 2.659, -6.921], [2.518, 6.223, -6.917], [-0.003, 9.776, -6.922], [1.262, 1.79, -6.929], [-1.26, 8.911, -6.922], [-3.777, 5.35, -6.921], [-2.518, 6.217, -6.92], [-1.26, 5.351, -6.92], [-0.002, 3.557, -5.66], [1.258, 8.015, -5.66], [-5.035, 7.12, -5.665], [3.775, 4.451, -5.663], [2.516, 3.555, -5.663], [1.258, 4.45, -5.659], [-0.002, 7.121, -5.66], [-1.26, 8.017, -5.661], [-2.52, 7.123, -5.662], [-3.779, 8.015, -5.665], [-1.258, 4.453, -5.659], [-2.517, 3.563, -5.658], [2.516, 2.671, -4.403], [-2.516, 6.232, -4.404], [1.258, 1.779, -4.406], [-1.26, 8.903, -4.403], [-0.001, 9.794, -4.406], [-1.26, 5.34, -4.402], [-3.777, 5.343, -4.404], [-0.001, 2.671, -4.403], [-0.001, 6.232, -4.404], [1.259, 5.341, -4.404], [-1.26, 1.779, -4.404], [2.518, 6.232, -4.405], [-2.518, 7.121, -3.147], [1.259, 8.011, -3.147], [2.518, 3.561, -3.147], [-3.777, 8.011, -3.147], [0.0, 3.561, -3.147], [3.777, 4.451, -3.147], [0.0, 7.121, -3.147], [-1.259, 4.451, -3.147], [0.0, 0.0, -3.147], [-1.259, 8.011, -3.147], [-2.518, 3.561, -3.147], [1.259, 4.451, -3.147], [-1.259, 8.902, -1.888], [-2.518, 6.231, -1.888], [3.777, 5.341, -1.888], [2.518, 2.67, -1.888], [1.259, 5.341, -1.888], [0.0, 2.67, -1.888], [-3.777, 5.341, -1.888], [0.0, 6.231, -1.888], [1.259, 1.78, -1.888], [0.0, 9.792, -1.888], [-1.259, 5.341, -1.888], [2.518, 6.231, -1.888], [0.0, 0.0, -0.629], [-1.259, 8.011, -0.629], [0.0, 3.561, -0.629], [3.777, 4.451, -0.629], [-2.518, 3.561, -0.629], [1.259, 4.451, -0.629], [-2.518, 7.121, -0.629], [1.259, 8.011, -0.629], [2.518, 3.561, -0.629], [1.259, 0.89, -0.629], [0.0, 7.121, -0.629], [-1.259, 4.451, -0.629], [1.259, 1.78, 0.629], [0.0, 9.792, 0.629], [1.259, 5.341, 0.629], [0.0, 2.67, 0.629], [-1.259, 5.341, 0.629], [2.518, 6.231, 0.629], [-1.259, 8.902, 0.629], [-2.518, 6.231, 0.629], [-1.259, 1.78, 0.629], [2.518, 2.67, 0.629], [-3.777, 5.341, 0.629], [0.0, 6.231, 0.629], [2.518, 3.561, 1.888], [1.259, 0.89, 1.888], [-2.518, 3.561, 1.888], [1.259, 4.451, 1.888], [0.0, 7.121, 1.888], [-1.259, 4.451, 1.888], [0.0, 0.0, 1.888], [-1.259, 8.011, 1.888], [0.0, 3.561, 1.888], [3.777, 4.451, 1.888], [-2.518, 7.121, 1.888], [1.259, 8.011, 1.888], [-1.259, 1.78, 3.147], [2.518, 2.67, 3.147], [-1.259, 5.341, 3.147], [2.518, 6.231, 3.147], [-3.777, 5.341, 3.147], [0.0, 6.231, 3.147], [1.259, 1.78, 3.147], [0.0, 9.792, 3.147], [1.259, 5.341, 3.147], [0.0, 2.67, 3.147], [-1.259, 8.902, 3.147], [-2.518, 6.231, 3.147], [1.259, 8.014, 4.406], [-2.522, 7.119, 4.404], [-1.26, 4.453, 4.403], [2.517, 7.119, 4.403], [-0.0, 7.12, 4.407], [1.258, 4.45, 4.403], [2.515, 3.559, 4.402], [-1.263, 8.012, 4.402], [5.034, 3.561, 4.401], [1.257, 0.895, 4.41], [-0.002, 3.56, 4.405], [3.775, 4.451, 4.405], [-1.261, 5.352, 5.662], [1.258, 8.914, 5.664], [-0.002, 9.78, 5.66], [-0.002, 6.219, 5.661], [-2.518, 6.219, 5.66], [1.26, 5.353, 5.661], [2.521, 6.22, 5.664], [-1.262, 8.913, 5.661], [1.258, 1.793, 5.666], [-1.257, 1.79, 5.666], [-0.001, 2.661, 5.662], [2.515, 2.661, 5.663], [-3.784, 7.983, 6.859], [0.002, 3.587, 6.855], [1.26, 4.422, 6.855], [-0.001, 7.148, 6.855], [3.772, 4.423, 6.86], [-1.26, 4.419, 6.851], [-2.524, 7.15, 6.856], [1.26, 7.984, 6.859], [-1.262, 7.984, 6.859], [5.029, 3.586, 6.857], [-2.519, 3.585, 6.857], [2.518, 3.587, 6.858], [1.242, 1.361, 8.104], [-1.267, 8.49, 8.102], [1.262, 4.918, 8.102], [0.005, 3.076, 8.096], [-1.253, 4.921, 8.093], [3.761, 4.912, 8.103], [-2.53, 6.64, 8.098], [-0.006, 6.641, 8.098], [-0.005, 10.205, 8.101], [1.258, 8.492, 8.103], [2.525, 6.636, 8.094], [2.539, 3.086, 8.096], [-0.473, 3.284, 11.32], [-3.696, 7.845, 11.341], [2.145, 4.926, 11.324], [0.323, 7.501, 11.341], [-0.814, 1.164, 12.662], [1.643, 2.901, 12.659], [2.48, 7.056, 12.642], [0.025, 5.319, 12.634], [-1.685, 7.672, 12.744], [0.833, 9.452, 12.741], [-1.263, 9.748, 14.04], [-2.101, 5.589, 14.026], [2.089, 5.003, 14.143], [-0.424, 3.219, 14.142], [-3.776, 7.958, 14.206], [0.408, 7.382, 14.192], [1.684, 2.926, 15.679], [-1.686, 7.667, 15.718], [-0.019, 5.29, 15.642], [4.185, 4.694, 15.679], [0.838, 9.452, 15.716], [2.523, 7.087, 15.646], [2.091, 5.002, 17.158], [-1.26, 9.742, 17.152], [0.414, 7.375, 17.175], [-0.426, 3.221, 17.158], [-3.783, 7.969, 17.203], [-2.099, 5.587, 17.154], [1.683, 2.91, 18.682], [-1.696, 7.682, 18.699], [0.013, 5.307, 18.621], [4.2, 4.69, 18.681], [0.828, 9.466, 18.697], [2.496, 7.063, 18.624]]}}, {"contact_face": "(110)", "contact_strains_percent": [2.7, 2.7], "area_angstrom2": 26.9, "formula": "C96F12Ga14Rh14", "electron_barrier_eV": 1.44, "hole_barrier_eV": 3.85, "interface_energy_J_per_m2": -3.3, "k_mesh": [6, 4, 1], "largest_force_eV_per_angstrom": 0.363, "relaxation_settled": false, "thickest_mixed_layer_angstrom": 0.0, "contact_atoms": 28, "contact_atoms_over_3.6_angstrom_from_the_semiconductors": 28, "structure_from_the_learned_potential": {"lattice_angstrom": [[2.518, 3.561, 0.0], [-5.035, 3.561, 0.0], [-2.722, 0.325, 39.296]], "species": ["Ga", "Ga", "Rh", "Rh", "Rh", "Rh", "Ga", "Ga", "F", "F", "F", "F", "F", "F", "C", "C", "C", "C", "C", "C", "C", "C", "C", "C", "C", "C", "C", "C", "C", "C", "C", "C", "C", "C", "C", "C", "C", "C", "C", "C", "C", "C", "C", "C", "C", "C", "C", "C", "C", "C", "C", "C", "C", "C", "C", "C", "C", "C", "C", "C", "C", "C", "C", "C", "C", "C", "C", "C", "C", "C", "C", "C", "C", "C", "C", "C", "C", "C", "C", "C", "C", "C", "C", "C", "C", "C", "C", "C", "C", "C", "C", "C", "C", "C", "C", "C", "C", "C", "C", "C", "C", "C", "C", "C", "C", "C", "C", "C", "C", "C", "F", "F", "F", "F", "F", "F", "Ga", "Ga", "Rh", "Rh", "Rh", "Rh", "Ga", "Ga", "Rh", "Ga", "Rh", "Ga", "Rh", "Ga", "Rh", "Ga", "Rh", "Ga", "Rh", "Ga"], "cartesian_positions_angstrom": [[0.134, 1.166, -15.518], [-2.375, 2.942, -15.519], [-2.377, 5.618, -15.6], [0.135, 3.83, -15.595], [-3.634, 3.839, -13.592], [-1.128, 2.046, -13.572], [1.396, 2.937, -13.381], [-1.128, 4.729, -13.38], [-1.261, 1.302, -10.647], [-1.263, 4.853, -10.636], [-3.764, 4.865, -10.636], [-2.521, 3.147, -10.622], [-2.511, 6.724, -10.62], [0.004, 3.153, -10.623], [1.269, 1.804, -9.368], [-1.257, 1.809, -9.375], [-2.516, 2.636, -9.37], [-1.254, 5.364, -9.376], [-2.509, 6.198, -9.367], [0.007, 2.634, -9.366], [-3.772, 4.432, -8.17], [1.259, 4.426, -8.178], [-2.518, 3.571, -8.178], [-1.258, 4.436, -8.179], [-0.003, 3.57, -8.176], [0.005, 0.008, -8.17], [1.259, 1.78, -6.918], [-1.252, 1.779, -6.924], [-2.515, 6.221, -6.912], [0.004, 2.666, -6.916], [-1.255, 5.337, -6.912], [-2.511, 2.662, -6.922], [-3.777, 4.446, -5.66], [-2.52, 3.558, -5.663], [-0.001, 3.556, -5.66], [1.258, 4.444, -5.666], [-1.258, 4.442, -5.658], [2.519, 3.557, -5.656], [-1.255, 1.78, -4.405], [0.002, 2.672, -4.401], [1.254, 1.777, -4.404], [-2.517, 2.667, -4.405], [-1.261, 5.34, -4.404], [-2.523, 6.224, -4.395], [-2.518, 3.561, -3.147], [-1.259, 4.451, -3.147], [-2.518, 7.121, -3.147], [-3.777, 4.451, -3.147], [0.0, 3.561, -3.147], [-1.259, 0.89, -3.147], [-1.259, 5.341, -1.888], [-2.518, 2.67, -1.888], [-3.777, 5.341, -1.888], [-2.518, 6.231, -1.888], [-1.259, 1.78, -1.888], [0.0, 2.67, -1.888], [-2.518, 3.561, -0.629], [-1.259, 4.451, -0.629], [-2.518, 7.121, -0.629], [-3.777, 4.451, -0.629], [0.0, 3.561, -0.629], [1.259, 4.451, -0.629], [-1.259, 5.341, 0.629], [-2.518, 2.67, 0.629], [-3.777, 5.341, 0.629], [-2.518, 6.231, 0.629], [-1.259, 1.78, 0.629], [0.0, 2.67, 0.629], [-2.518, 3.561, 1.888], [-1.259, 4.451, 1.888], [-2.518, 7.121, 1.888], [-3.777, 4.451, 1.888], [0.0, 3.561, 1.888], [1.259, 4.451, 1.888], [-1.259, 5.341, 3.147], [-2.518, 2.67, 3.147], [-3.777, 5.341, 3.147], [-2.518, 6.231, 3.147], [-1.259, 1.78, 3.147], [0.0, 2.67, 3.147], [-3.777, 4.451, 4.406], [1.26, 4.444, 4.401], [-1.256, 4.455, 4.406], [-0.003, 3.561, 4.403], [-2.515, 3.567, 4.399], [2.522, 3.559, 4.399], [1.268, 1.789, 5.662], [0.004, 2.675, 5.665], [-1.253, 1.781, 5.663], [-2.512, 6.241, 5.664], [-2.514, 2.674, 5.659], [-1.257, 5.347, 5.666], [-2.515, 3.565, 6.916], [2.528, 3.566, 6.922], [0.006, 3.566, 6.924], [-3.77, 4.459, 6.926], [1.265, 4.446, 6.923], [-1.257, 4.449, 6.923], [-2.511, 2.658, 8.176], [0.003, 2.658, 8.181], [1.271, 1.808, 8.187], [-1.253, 1.793, 8.184], [-2.506, 6.227, 8.185], [-1.249, 5.359, 8.187], [-2.517, 3.586, 9.375], [0.001, 3.584, 9.38], [-1.258, 4.429, 9.388], [-3.767, 4.434, 9.385], [1.26, 4.422, 9.39], [0.011, 0.039, 9.383], [-0.015, 3.048, 10.626], [-2.525, 3.059, 10.626], [-2.51, 6.635, 10.63], [-3.763, 4.927, 10.648], [-1.264, 4.914, 10.656], [-1.276, 1.346, 10.659], [-3.838, 5.043, 13.35], [-1.326, 3.273, 13.349], [1.197, 4.173, 13.533], [-1.33, 5.939, 13.553], [-0.062, 2.387, 15.563], [-2.585, 4.16, 15.567], [-2.587, 6.838, 15.482], [-0.061, 5.052, 15.482], [1.195, 4.166, 17.584], [-3.84, 5.053, 17.57], [-1.325, 5.942, 17.584], [-1.323, 3.273, 17.57], [-0.064, 2.383, 19.631], [-2.583, 6.833, 19.631], [-2.584, 4.161, 19.632], [-0.065, 5.052, 19.631], [1.194, 4.164, 21.677], [-3.841, 5.051, 21.694], [-1.326, 5.94, 21.678], [-1.324, 3.271, 21.694]]}, "structure_relaxed_in_r2scan": {"lattice_angstrom": [[2.518, 3.561, 0.0], [-5.035, 3.561, 0.0], [-2.761, 0.347, 40.697]], "species": ["Ga", "Ga", "Rh", "Rh", "Rh", "Rh", "Ga", "Ga", "F", "F", "F", "F", "F", "F", "C", "C", "C", "C", "C", "C", "C", "C", "C", "C", "C", "C", "C", "C", "C", "C", "C", "C", "C", "C", "C", "C", "C", "C", "C", "C", "C", "C", "C", "C", "C", "C", "C", "C", "C", "C", "C", "C", "C", "C", "C", "C", "C", "C", "C", "C", "C", "C", "C", "C", "C", "C", "C", "C", "C", "C", "C", "C", "C", "C", "C", "C", "C", "C", "C", "C", "C", "C", "C", "C", "C", "C", "C", "C", "C", "C", "C", "C", "C", "C", "C", "C", "C", "C", "C", "C", "C", "C", "C", "C", "C", "C", "C", "C", "C", "C", "F", "F", "F", "F", "F", "F", "Ga", "Ga", "Rh", "Rh", "Rh", "Rh", "Ga", "Ga", "Rh", "Ga", "Rh", "Ga", "Rh", "Ga", "Rh", "Ga", "Rh", "Ga", "Rh", "Ga"], "cartesian_positions_angstrom": [[0.182, 1.15, -16.282], [-2.334, 2.93, -16.281], [-2.334, 5.601, -16.366], [0.183, 3.819, -16.364], [-3.593, 3.823, -14.338], [-1.077, 2.038, -14.336], [1.443, 2.929, -14.116], [-1.077, 4.712, -14.121], [-1.249, 1.294, -10.62], [-1.26, 4.852, -10.62], [-3.77, 4.867, -10.627], [-2.515, 3.142, -10.628], [-2.524, 6.713, -10.626], [-0.001, 3.146, -10.625], [1.259, 1.809, -9.384], [-1.255, 1.806, -9.381], [-2.515, 2.641, -9.382], [-1.258, 5.367, -9.379], [-2.518, 6.204, -9.384], [0.001, 2.644, -9.381], [-3.775, 4.439, -8.186], [1.26, 4.437, -8.183], [-2.516, 3.573, -8.182], [-1.256, 4.437, -8.18], [0.002, 3.573, -8.183], [0.001, 0.014, -8.185], [1.261, 1.78, -6.926], [-1.258, 1.781, -6.925], [-2.515, 6.232, -6.926], [0.001, 2.671, -6.924], [-1.259, 5.34, -6.923], [-2.518, 2.669, -6.924], [-3.775, 4.451, -5.665], [-2.516, 3.559, -5.666], [-0.0, 3.559, -5.664], [1.259, 4.451, -5.666], [-1.259, 4.451, -5.665], [2.518, 3.56, -5.666], [-1.26, 1.78, -4.406], [-0.001, 2.67, -4.405], [1.259, 1.781, -4.406], [-2.518, 2.671, -4.406], [-1.258, 5.34, -4.406], [-2.517, 6.231, -4.406], [-2.518, 3.561, -3.147], [-1.259, 4.451, -3.147], [-2.518, 7.121, -3.147], [-3.777, 4.451, -3.147], [0.0, 3.561, -3.147], [-1.259, 0.89, -3.147], [-1.259, 5.341, -1.888], [-2.518, 2.67, -1.888], [-3.777, 5.341, -1.888], [-2.518, 6.231, -1.888], [-1.259, 1.78, -1.888], [0.0, 2.67, -1.888], [-2.518, 3.561, -0.629], [-1.259, 4.451, -0.629], [-2.518, 7.121, -0.629], [-3.777, 4.451, -0.629], [0.0, 3.561, -0.629], [1.259, 4.451, -0.629], [-1.259, 5.341, 0.629], [-2.518, 2.67, 0.629], [-3.777, 5.341, 0.629], [-2.518, 6.231, 0.629], [-1.259, 1.78, 0.629], [0.0, 2.67, 0.629], [-2.518, 3.561, 1.888], [-1.259, 4.451, 1.888], [-2.518, 7.121, 1.888], [-3.777, 4.451, 1.888], [0.0, 3.561, 1.888], [1.259, 4.451, 1.888], [-1.259, 5.341, 3.147], [-2.518, 2.67, 3.147], [-3.777, 5.341, 3.147], [-2.518, 6.231, 3.147], [-1.259, 1.78, 3.147], [0.0, 2.67, 3.147], [-3.777, 4.45, 4.402], [1.258, 4.451, 4.405], [-1.259, 4.451, 4.405], [0.0, 3.562, 4.405], [-2.518, 3.561, 4.405], [2.517, 3.563, 4.402], [1.258, 1.781, 5.658], [-0.002, 2.67, 5.662], [-1.26, 1.78, 5.662], [-2.518, 6.232, 5.66], [-2.518, 2.671, 5.663], [-1.259, 5.342, 5.663], [-2.517, 3.56, 6.922], [2.518, 3.562, 6.919], [0.001, 3.56, 6.921], [-3.775, 4.453, 6.917], [1.258, 4.451, 6.92], [-1.259, 4.451, 6.92], [-2.516, 2.657, 8.181], [-0.003, 2.658, 8.182], [1.258, 1.794, 8.176], [-1.259, 1.792, 8.177], [-2.516, 6.22, 8.18], [-1.256, 5.352, 8.178], [-2.516, 3.59, 9.379], [0.001, 3.588, 9.382], [-1.257, 4.422, 9.374], [-3.775, 4.426, 9.374], [1.255, 4.427, 9.376], [-0.002, 0.035, 9.379], [0.003, 3.098, 10.633], [-2.519, 3.094, 10.63], [-2.523, 6.675, 10.634], [-3.776, 4.951, 10.61], [-1.252, 4.934, 10.616], [-1.264, 1.384, 10.614], [-3.836, 5.054, 13.986], [-1.319, 3.275, 13.987], [1.197, 4.165, 14.195], [-1.323, 5.946, 14.194], [-0.061, 2.385, 16.217], [-2.578, 4.165, 16.218], [-2.578, 6.837, 16.139], [-0.061, 5.057, 16.138], [1.199, 4.166, 18.24], [-3.837, 5.057, 18.203], [-1.319, 5.947, 18.242], [-1.318, 3.276, 18.204], [-0.06, 2.386, 20.274], [-2.578, 6.837, 20.276], [-2.578, 4.167, 20.275], [-0.06, 5.057, 20.276], [1.2, 4.167, 22.307], [-3.836, 5.057, 22.35], [-1.318, 5.947, 22.308], [-1.319, 3.277, 22.35]]}}, {"contact_face": "(100)", "contact_strains_percent": [4.3, -4.7], "area_angstrom2": 44.8, "formula": "C160F20Ga23Rh20", "electron_barrier_eV": 0.3, "hole_barrier_eV": 5.0, "interface_energy_J_per_m2": -3.03, "k_mesh": [6, 4, 1], "largest_force_eV_per_angstrom": 0.255, "relaxation_settled": false, "thickest_mixed_layer_angstrom": 0.0, "contact_atoms": 43, "contact_atoms_over_3.6_angstrom_from_the_semiconductors": 43, "structure_from_the_learned_potential": {"lattice_angstrom": [[2.518, 3.561, 0.0], [-7.553, 7.121, 0.0], [-1.348, 1.893, 37.751]], "species": ["Ga", "Ga", "Ga", "Ga", "Ga", "Rh", "Rh", "Rh", "Rh", "Rh", "Ga", "Ga", "Ga", "Ga", "F", "F", "F", "F", "F", "F", "F", "F", "F", "F", "C", "C", "C", "C", "C", "C", "C", "C", "C", "C", "C", "C", "C", "C", "C", "C", "C", "C", "C", "C", "C", "C", "C", "C", "C", "C", "C", "C", "C", "C", "C", "C", "C", "C", "C", "C", "C", "C", "C", "C", "C", "C", "C", "C", "C", "C", "C", "C", "C", "C", "C", "C", "C", "C", "C", "C", "C", "C", "C", "C", "C", "C", "C", "C", "C", "C", "C", "C", "C", "C", "C", "C", "C", "C", "C", "C", "C", "C", "C", "C", "C", "C", "C", "C", "C", "C", "C", "C", "C", "C", "C", "C", "C", "C", "C", "C", "C", "C", "C", "C", "C", "C", "C", "C", "C", "C", "C", "C", "C", "C", "C", "C", "C", "C", "C", "C", "C", "C", "C", "C", "C", "C", "C", "C", "C", "C", "C", "C", "C", "C", "C", "C", "C", "C", "C", "C", "C", "C", "C", "C", "C", "C", "C", "C", "C", "C", "C", "C", "C", "C", "C", "C", "C", "C", "C", "C", "C", "C", "C", "C", "F", "F", "F", "F", "F", "F", "F", "F", "F", "F", "Ga", "Ga", "Ga", "Ga", "Rh", "Rh", "Rh", "Rh", "Rh", "Ga", "Ga", "Ga", "Ga", "Ga", "Rh", "Rh", "Rh", "Rh", "Rh", "Ga", "Ga", "Ga", "Ga", "Ga", "Rh", "Rh", "Rh", "Rh", "Rh"], "cartesian_positions_angstrom": [[-4.124, 8.144, -15.912], [-0.206, 3.138, -15.896], [-3.643, 5.291, -15.836], [-0.661, 5.994, -15.828], [-7.207, 7.419, -15.841], [-5.945, 9.193, -14.554], [-5.392, 6.36, -14.386], [1.058, 4.903, -14.348], [-2.389, 7.074, -14.192], [-1.921, 4.207, -14.158], [-4.317, 8.312, -13.024], [0.0, 2.951, -12.997], [-3.733, 5.369, -12.874], [-0.595, 5.932, -12.857], [-3.772, 4.839, -10.638], [-1.258, 1.309, -10.645], [-3.767, 8.413, -10.636], [-2.511, 3.146, -10.649], [-5.046, 6.701, -10.641], [-2.52, 6.7, -10.645], [-0.001, 3.168, -10.633], [-1.269, 4.86, -10.636], [-6.305, 8.423, -10.632], [-5.045, 10.271, -10.644], [-1.26, 1.807, -9.375], [-5.043, 6.208, -9.368], [1.258, 1.809, -9.372], [-5.039, 9.767, -9.38], [-3.782, 8.933, -9.362], [-0.0, 2.637, -9.359], [-2.522, 2.632, -9.368], [-2.525, 6.199, -9.368], [-3.787, 5.376, -9.362], [-1.264, 5.368, -9.364], [1.259, 4.438, -8.176], [-2.521, 3.576, -8.179], [0.001, 3.578, -8.171], [-3.78, 4.435, -8.177], [-2.52, 7.135, -8.172], [-3.778, 7.995, -8.171], [-6.298, 8.001, -8.173], [-5.039, 7.141, -8.172], [-1.26, 4.433, -8.174], [-0.002, 0.018, -8.179], [-2.518, 6.226, -6.914], [-2.517, 2.666, -6.917], [-1.26, 1.779, -6.918], [-3.778, 5.342, -6.915], [-3.778, 8.904, -6.914], [-0.007, 2.669, -6.914], [-1.259, 5.34, -6.917], [-5.038, 6.229, -6.916], [-6.298, 8.91, -6.915], [-5.034, 9.795, -6.919], [-3.777, 4.451, -5.657], [-2.517, 3.563, -5.66], [0.0, 3.563, -5.659], [-2.519, 7.121, -5.66], [-1.257, 4.451, -5.66], [-5.032, 7.12, -5.66], [-3.776, 8.012, -5.661], [1.257, 4.451, -5.663], [-6.291, 8.01, -5.662], [-0.001, 0.004, -5.661], [-2.52, 2.67, -4.4], [-3.778, 5.339, -4.398], [-5.035, 9.796, -4.402], [-1.26, 5.339, -4.4], [1.262, 1.78, -4.401], [-5.033, 6.233, -4.402], [0.0, 2.669, -4.402], [-2.519, 6.23, -4.402], [-1.26, 1.779, -4.403], [-3.777, 8.904, -4.404], [-5.036, 7.121, -3.147], [-3.777, 8.011, -3.147], [-2.518, 3.561, -3.147], [-1.259, 4.451, -3.147], [-2.518, 7.121, -3.147], [-3.777, 4.451, -3.147], [-5.036, 10.682, -3.147], [-6.294, 8.011, -3.147], [0.0, 3.561, -3.147], [1.259, 4.451, -3.147], [-3.777, 8.902, -1.888], [-5.036, 6.231, -1.888], [-1.259, 5.341, -1.888], [-2.518, 2.67, -1.888], [-3.777, 5.341, -1.888], [-2.518, 6.231, -1.888], [1.259, 1.78, -1.888], [-5.036, 9.792, -1.888], [-1.259, 1.78, -1.888], [0.0, 2.67, -1.888], [-5.036, 7.121, -0.629], [-3.777, 8.011, -0.629], [-2.518, 3.561, -0.629], [-1.259, 4.451, -0.629], [-2.518, 7.121, -0.629], [-3.777, 4.451, -0.629], [-7.553, 7.121, -0.629], [-6.294, 8.011, -0.629], [0.0, 3.561, -0.629], [1.259, 4.451, -0.629], [-3.777, 8.902, 0.629], [-5.036, 6.231, 0.629], [-1.259, 5.341, 0.629], [-2.518, 2.67, 0.629], [-3.777, 5.341, 0.629], [-2.518, 6.231, 0.629], [1.259, 1.78, 0.629], [-5.036, 9.792, 0.629], [-1.259, 1.78, 0.629], [0.0, 2.67, 0.629], [-5.036, 7.121, 1.888], [-3.777, 8.011, 1.888], [-2.518, 3.561, 1.888], [-1.259, 4.451, 1.888], [-2.518, 7.121, 1.888], [-3.777, 4.451, 1.888], [-5.036, 10.682, 1.888], [-6.294, 8.011, 1.888], [0.0, 3.561, 1.888], [1.259, 4.451, 1.888], [-3.777, 8.902, 3.147], [-5.036, 6.231, 3.147], [-1.259, 5.341, 3.147], [-2.518, 2.67, 3.147], [-3.777, 5.341, 3.147], [-2.518, 6.231, 3.147], [-6.294, 8.902, 3.147], [-5.036, 9.792, 3.147], [-1.259, 1.78, 3.147], [0.0, 2.67, 3.147], [-6.294, 8.014, 4.404], [0.003, -0.001, 4.403], [-2.518, 7.122, 4.401], [-2.519, 3.557, 4.404], [-5.033, 7.127, 4.399], [-3.777, 4.45, 4.406], [-1.261, 4.448, 4.401], [1.262, 4.453, 4.403], [0.002, 3.561, 4.408], [-3.776, 8.01, 4.403], [-0.004, 2.669, 5.663], [-2.52, 2.666, 5.657], [-1.26, 1.782, 5.662], [-3.78, 8.906, 5.658], [-3.776, 5.344, 5.66], [-1.262, 5.345, 5.66], [-5.038, 6.232, 5.656], [-5.039, 9.794, 5.66], [-2.52, 6.234, 5.659], [-6.298, 8.905, 5.659], [-3.775, 4.447, 6.918], [1.258, 4.453, 6.921], [-2.513, 3.557, 6.916], [-1.258, 4.448, 6.911], [-2.521, 7.126, 6.914], [-0.001, 0.008, 6.912], [-3.779, 8.014, 6.916], [-0.003, 3.563, 6.916], [-6.297, 8.01, 6.912], [-5.038, 7.126, 6.913], [-1.256, 1.797, 8.184], [-2.51, 6.216, 8.175], [-3.774, 5.363, 8.176], [-3.778, 8.925, 8.175], [-2.513, 2.66, 8.181], [-5.035, 9.784, 8.171], [-1.253, 5.355, 8.177], [1.262, 1.798, 8.17], [-5.035, 6.22, 8.172], [0.002, 2.658, 8.176], [-3.776, 4.42, 9.362], [-3.778, 7.983, 9.362], [-2.516, 7.162, 9.358], [-1.257, 4.408, 9.364], [0.0, 0.036, 9.365], [-5.035, 7.157, 9.357], [-2.523, 3.589, 9.376], [-6.292, 7.983, 9.363], [1.255, 4.421, 9.38], [0.006, 3.583, 9.376], [-3.763, 8.484, 10.634], [-3.766, 4.921, 10.652], [-2.526, 6.632, 10.619], [-2.52, 3.073, 10.637], [-1.254, 4.934, 10.648], [-6.292, 8.477, 10.64], [-5.016, 10.184, 10.636], [-1.271, 1.36, 10.643], [-0.001, 3.06, 10.629], [-5.016, 6.626, 10.639], [-5.076, 7.251, 12.839], [-4.463, 4.266, 12.837], [1.889, 3.088, 12.974], [-1.347, 4.853, 12.969], [-3.744, 8.966, 14.157], [-3.266, 6.102, 14.138], [0.814, 1.135, 14.337], [-2.802, 3.244, 14.318], [0.265, 3.971, 14.508], [-0.995, 2.193, 15.802], [-4.998, 7.185, 15.799], [-4.528, 4.324, 15.797], [2.079, 2.917, 15.87], [-1.547, 5.03, 15.864], [0.264, 3.973, 17.399], [0.802, 1.136, 17.362], [-3.733, 8.96, 17.325], [-3.28, 6.11, 17.321], [-2.786, 3.25, 17.36], [-0.994, 2.192, 18.858], [2.061, 2.917, 18.857], [-5.005, 7.188, 18.856], [-4.523, 4.326, 18.856], [-1.528, 5.031, 18.856], [0.261, 3.973, 20.312], [0.803, 1.136, 20.351], [-3.729, 8.96, 20.386], [-3.278, 6.112, 20.389], [-2.789, 3.251, 20.357]]}, "structure_relaxed_in_r2scan": {"lattice_angstrom": [[2.518, 3.561, 0.0], [-7.553, 7.121, 0.0], [-1.29, 1.87, 39.409]], "species": ["Ga", "Ga", "Ga", "Ga", "Ga", "Rh", "Rh", "Rh", "Rh", "Rh", "Ga", "Ga", "Ga", "Ga", "F", "F", "F", "F", "F", "F", "F", "F", "F", "F", "C", "C", "C", "C", "C", "C", "C", "C", "C", "C", "C", "C", "C", "C", "C", "C", "C", "C", "C", "C", "C", "C", "C", "C", "C", "C", "C", "C", "C", "C", "C", "C", "C", "C", "C", "C", "C", "C", "C", "C", "C", "C", "C", "C", "C", "C", "C", "C", "C", "C", "C", "C", "C", "C", "C", "C", "C", "C", "C", "C", "C", "C", "C", "C", "C", "C", "C", "C", "C", "C", "C", "C", "C", "C", "C", "C", "C", "C", "C", "C", "C", "C", "C", "C", "C", "C", "C", "C", "C", "C", "C", "C", "C", "C", "C", "C", "C", "C", "C", "C", "C", "C", "C", "C", "C", "C", "C", "C", "C", "C", "C", "C", "C", "C", "C", "C", "C", "C", "C", "C", "C", "C", "C", "C", "C", "C", "C", "C", "C", "C", "C", "C", "C", "C", "C", "C", "C", "C", "C", "C", "C", "C", "C", "C", "C", "C", "C", "C", "C", "C", "C", "C", "C", "C", "C", "C", "C", "C", "C", "C", "F", "F", "F", "F", "F", "F", "F", "F", "F", "F", "Ga", "Ga", "Ga", "Ga", "Rh", "Rh", "Rh", "Rh", "Rh", "Ga", "Ga", "Ga", "Ga", "Ga", "Rh", "Rh", "Rh", "Rh", "Rh", "Ga", "Ga", "Ga", "Ga", "Ga", "Rh", "Rh", "Rh", "Rh", "Rh"], "cartesian_positions_angstrom": [[-4.216, 8.105, -16.786], [-0.138, 3.183, -16.791], [-3.739, 5.259, -16.76], [-0.622, 6.026, -16.761], [-7.211, 7.425, -16.644], [-5.953, 9.207, -15.331], [-5.482, 6.301, -15.207], [1.128, 4.989, -15.213], [-2.49, 7.016, -15.264], [-1.874, 4.268, -15.277], [-4.333, 8.162, -13.896], [-0.026, 3.132, -13.902], [-3.736, 5.232, -13.852], [-0.621, 6.046, -13.853], [-3.775, 4.848, -10.618], [-1.261, 1.297, -10.626], [-3.779, 8.424, -10.624], [-2.519, 3.155, -10.628], [-5.03, 6.705, -10.629], [-2.516, 6.701, -10.632], [-0.002, 3.148, -10.627], [-1.26, 4.857, -10.63], [-6.295, 8.418, -10.619], [-5.033, 10.268, -10.624], [-1.26, 1.805, -9.384], [-5.035, 6.207, -9.383], [1.26, 1.807, -9.38], [-5.034, 9.765, -9.382], [-3.776, 8.93, -9.38], [-0.001, 2.641, -9.383], [-2.519, 2.642, -9.385], [-2.519, 6.203, -9.385], [-3.778, 5.368, -9.38], [-1.259, 5.366, -9.386], [1.258, 4.437, -8.182], [-2.517, 3.571, -8.187], [-0.002, 3.572, -8.185], [-3.776, 4.437, -8.185], [-2.516, 7.132, -8.185], [-3.773, 7.998, -8.184], [-6.295, 8.001, -8.18], [-5.036, 7.136, -8.181], [-1.261, 4.439, -8.186], [0.0, 0.013, -8.182], [-2.518, 6.23, -6.925], [-2.518, 2.672, -6.925], [-1.26, 1.781, -6.924], [-3.775, 5.337, -6.926], [-3.776, 8.902, -6.925], [-0.001, 2.672, -6.923], [-1.258, 5.339, -6.925], [-5.033, 6.229, -6.924], [-6.295, 8.904, -6.921], [-5.036, 9.791, -6.923], [-3.777, 4.451, -5.666], [-2.518, 3.559, -5.665], [0.0, 3.562, -5.664], [-2.518, 7.119, -5.666], [-1.26, 4.452, -5.664], [-5.035, 7.12, -5.666], [-3.776, 8.011, -5.666], [1.26, 4.452, -5.665], [-6.293, 8.012, -5.666], [0.001, 0.0, -5.665], [-2.518, 2.671, -4.406], [-3.777, 5.34, -4.406], [-5.035, 9.792, -4.406], [-1.259, 5.342, -4.405], [1.26, 1.78, -4.407], [-5.036, 6.231, -4.407], [0.001, 2.67, -4.406], [-2.519, 6.231, -4.406], [-1.259, 1.781, -4.406], [-3.777, 8.901, -4.406], [-5.036, 7.121, -3.147], [-3.777, 8.011, -3.147], [-2.518, 3.561, -3.147], [-1.259, 4.451, -3.147], [-2.518, 7.121, -3.147], [-3.777, 4.451, -3.147], [-5.036, 10.682, -3.147], [-6.294, 8.011, -3.147], [0.0, 3.561, -3.147], [1.259, 4.451, -3.147], [-3.777, 8.902, -1.888], [-5.036, 6.231, -1.888], [-1.259, 5.341, -1.888], [-2.518, 2.67, -1.888], [-3.777, 5.341, -1.888], [-2.518, 6.231, -1.888], [1.259, 1.78, -1.888], [-5.036, 9.792, -1.888], [-1.259, 1.78, -1.888], [0.0, 2.67, -1.888], [-5.036, 7.121, -0.629], [-3.777, 8.011, -0.629], [-2.518, 3.561, -0.629], [-1.259, 4.451, -0.629], [-2.518, 7.121, -0.629], [-3.777, 4.451, -0.629], [-7.553, 7.121, -0.629], [-6.294, 8.011, -0.629], [0.0, 3.561, -0.629], [1.259, 4.451, -0.629], [-3.777, 8.902, 0.629], [-5.036, 6.231, 0.629], [-1.259, 5.341, 0.629], [-2.518, 2.67, 0.629], [-3.777, 5.341, 0.629], [-2.518, 6.231, 0.629], [1.259, 1.78, 0.629], [-5.036, 9.792, 0.629], [-1.259, 1.78, 0.629], [0.0, 2.67, 0.629], [-5.036, 7.121, 1.888], [-3.777, 8.011, 1.888], [-2.518, 3.561, 1.888], [-1.259, 4.451, 1.888], [-2.518, 7.121, 1.888], [-3.777, 4.451, 1.888], [-5.036, 10.682, 1.888], [-6.294, 8.011, 1.888], [0.0, 3.561, 1.888], [1.259, 4.451, 1.888], [-3.777, 8.902, 3.147], [-5.036, 6.231, 3.147], [-1.259, 5.341, 3.147], [-2.518, 2.67, 3.147], [-3.777, 5.341, 3.147], [-2.518, 6.231, 3.147], [-6.294, 8.902, 3.147], [-5.036, 9.792, 3.147], [-1.259, 1.78, 3.147], [0.0, 2.67, 3.147], [-6.294, 8.011, 4.406], [0.001, 0.0, 4.406], [-2.518, 7.122, 4.405], [-2.516, 3.561, 4.405], [-5.035, 7.122, 4.406], [-3.775, 4.45, 4.405], [-1.257, 4.451, 4.406], [1.26, 4.45, 4.405], [0.001, 3.562, 4.405], [-3.777, 8.012, 4.406], [-0.0, 2.672, 5.664], [-2.517, 2.672, 5.665], [-1.259, 1.78, 5.663], [-3.777, 8.901, 5.666], [-3.777, 5.34, 5.665], [-1.258, 5.341, 5.665], [-5.036, 6.233, 5.666], [-5.036, 9.792, 5.665], [-2.517, 6.234, 5.665], [-6.294, 8.902, 5.663], [-3.775, 4.452, 6.925], [1.259, 4.451, 6.923], [-2.517, 3.56, 6.924], [-1.259, 4.451, 6.924], [-2.518, 7.122, 6.925], [0.0, 0.002, 6.924], [-3.775, 8.013, 6.924], [0.001, 3.561, 6.923], [-6.294, 8.014, 6.922], [-5.034, 7.123, 6.924], [-1.259, 1.793, 8.182], [-2.516, 6.22, 8.185], [-3.775, 5.354, 8.184], [-3.775, 8.915, 8.181], [-2.517, 2.658, 8.182], [-5.034, 9.779, 8.183], [-1.258, 5.353, 8.183], [1.26, 1.794, 8.18], [-5.034, 6.22, 8.184], [-0.0, 2.658, 8.183], [-3.776, 4.426, 9.381], [-3.776, 7.987, 9.379], [-2.517, 7.151, 9.383], [-1.259, 4.423, 9.378], [-0.0, 0.031, 9.38], [-5.035, 7.152, 9.382], [-2.519, 3.589, 9.38], [-6.294, 7.987, 9.379], [1.258, 4.424, 9.382], [-0.0, 3.587, 9.384], [-3.775, 8.498, 10.624], [-3.764, 4.934, 10.624], [-2.521, 6.648, 10.633], [-2.519, 3.084, 10.626], [-1.262, 4.939, 10.618], [-6.298, 8.502, 10.62], [-5.036, 10.215, 10.627], [-1.262, 1.368, 10.624], [-0.0, 3.09, 10.632], [-5.037, 6.656, 10.63], [-5.029, 7.1, 13.781], [-4.425, 4.361, 13.782], [1.924, 2.905, 13.812], [-1.305, 5.0, 13.811], [-3.786, 8.882, 15.178], [-3.152, 6.141, 15.177], [0.773, 1.043, 15.123], [-2.671, 3.301, 15.126], [0.309, 3.953, 15.25], [-0.949, 2.172, 16.561], [-5.03, 7.125, 16.675], [-4.426, 4.338, 16.676], [2.042, 2.849, 16.704], [-1.424, 5.056, 16.704], [0.31, 3.953, 18.192], [0.759, 1.084, 18.153], [-3.745, 8.908, 18.162], [-3.193, 6.116, 18.16], [-2.659, 3.261, 18.154], [-0.949, 2.173, 19.665], [2.055, 2.849, 19.663], [-5.015, 7.133, 19.658], [-4.442, 4.33, 19.659], [-1.437, 5.057, 19.663], [0.311, 3.953, 21.137], [0.766, 1.087, 21.171], [-3.742, 8.91, 21.156], [-3.2, 6.114, 21.151], [-2.664, 3.258, 21.172]]}}], "notes_on_the_results": {"notes": ["the relaxation of cells 2, 3 and 4 stopped before it had settled, so those values aren't a fully relaxed interface's", "at electron barriers under 0.36 eV the Fermi level is inside r²SCAN's own conduction band, whose electrons may hold the barrier up", "the search could add or remove atoms at the chemical potentials given, as if from a reservoir, and the interface energy includes what that gained; had the two crystals been their only source, with pure elements left over, the same cells would give −3.09 J/m², or less if those elements reacted in turn"]}, "run_times": ["structure search with the learned potential PET-MAD, 5 runs (136 to 257 atoms): 954 to 1,728 s each on 16 vCPUs (AMD EPYC).", "r²SCAN relaxation in our DFT code, 4 runs (136 to 231 atoms): 538 to 953 s each on 16 vCPUs (AMD EPYC, Intel Xeon).", "r²SCAN single point in our DFT code, 4 runs (136 to 231 atoms): 273 to 2,071 s each on 16 vCPUs (AMD EPYC, Intel Xeon)."]}